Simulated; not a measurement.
{"formula": "BaNpTcO6", "space_group": "P312", "property": "effective masses", "method": {"name": "r²SCAN without spin–orbit coupling or phonons, as the bare bands' conductivity masses, averaged over each edge's carriers at 300 K", "program": "The DFT code and BoltzTraP2 26.3.1"}, "notes": ["A carrier's mass is the harmonic mean over directions.", "The distance to the next band is the least at one k-point, among the states within 0.1 eV of the edge.", "The moments are held in their order, which a real crystal may have lost at 300 K. Another order, even of nearly the same energy, can halve or double a heavy mass.", "Values are capped at 50 mₑ. A heavier mass is only rough, and the interpolation's noise can make it far too light.", "In reality an actinide's 5f bands are much changed by spin–orbit coupling and by correlation, which are left out, so the figures for any edge that is made of them are only a rough guide.", "The remaining notes are on the crystal's structure and ground state.", "A partly filled 5f shell has several states in r²SCAN, and a calculation can end in one that is up to 0.1 eV per atom above the lowest, with another gap and another ranking of the magnetic orders.", "The ground state's moments on neptunium are the spins alone, without the orbital moments that spin–orbit coupling brings. The real moments on neptunium, and their order, may be quite different, or they may vanish.", "r²SCAN puts the filled 5f levels of neptunium too high and the empty ones too low, so the real gap may be much wider than r²SCAN's, as it was by 1.5 to 2 eV in our tests of three dioxides.", "With spin–orbit coupling a gap in r²SCAN is usually too narrow, so it needn't be nearer the real one than the gap without.", "r²SCAN can choose the wrong magnetic order, or give one to a crystal that really has none."], "caution": "Some of these results are doubtful; see the notes after them.", "values": {"electron_mass_mₑ": 13, "electron_masses_by_direction_mₑ": {"in the ab plane": 8.7, "along c": "over 50"}, "electron_density_of_states_mass_mₑ": 21, "effective_density_of_conduction_states_at_300_K_per_cm3": 2.3e+21, "distance_to_the_next_conduction_band_of_its_spin_eV": 0.0, "hole_mass_mₑ": 3.9, "hole_masses_by_direction_mₑ": {"in the ab plane": 2.6, "along c": "over 50"}, "hole_density_of_states_mass_mₑ": 6.8, "effective_density_of_valence_states_at_300_K_per_cm3": 4.5e+20, "distance_to_the_next_valence_band_of_its_spin_eV": 0.0}, "structure": {"cell": {"a": 5.443, "c": 5.77}, "sites": [["Ba", "1a", 0, 0, 0], ["Np", "1d", "1/3", "2/3", 0.5], ["Tc", "1f", "2/3", "1/3", 0.5], ["O", "6l", 0.3761, 0.0095, 0.3086]], "relaxed_in": "r²SCAN", "starting_structure": "a calculated one from the Alexandria database"}, "ground_state": {"method": "r²SCAN", "program": "dft", "energy_above_hull_meV_per_atom": 53, "magnetic_order": "antiferromagnetic"}, "notes_on_the_results": {"notes": ["Electrons: 8.65 mₑ in the ab plane and 450 along c, with a harmonic mean of 12.9. Their density-of-states mass, with all bands and valleys, is 20.5 mₑ. At the edge's own wavevector, the next band of its spin lies 0.02 eV higher. Among the states within 0.1 eV of the edge, that vertical distance falls to zero.", "Holes: 2.60 mₑ in the ab plane and 3400 along c, with a harmonic mean of 3.90. Their density-of-states mass, with all bands and valleys, is 6.85 mₑ. Two bands of one spin meet at the edge, to within 5 meV.", "The gap of these bands, 1.17 eV, is well under HSE06's, 2.39, so their edges may be other states than the real ones, or have other shapes.", "The magnetic cell is twice as large as the crystal's primitive cell. That folds the bands, so the next band can be the same one, brought from another wavevector."], "on_the_method": {"known_error": "We have no test on magnets or on bands as narrow as its electrons' and holes', whose masses depend strongly on the functional, and whose real carriers often hop as small polarons."}}, "run_times": {"this_property": ["r²SCAN single point with band energies, 5 runs (18 atoms, 196 k-points, spin-polarised): from 27 s (bands at 1 k-point) to 2.5 min (bands at 320 k-points) on 16 vCPUs, summing to 7.5 min.", "BoltzTraP2, band interpolation and Boltzmann transport (18 atoms, 18 bands, 179 irreducible k-points): 6 s on 4 vCPUs (Intel Xeon).", "Together these used 2.0 vCPU-hours."]}}